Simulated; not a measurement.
{"formula": "Sr5SeS4", "space_group": "C2/m", "property": "point defect", "of": {"defect": "Se vacancy"}, "method": {"name": "HSE06 supercell at one k-point, with the atoms held where r²SCAN+rVV10 left them after a search in PBEsol, and corrected for its size", "program": "VASP 6.6.1, with our DFT code for the band gap and the permittivities, and pydefect 0.10.1 for the correction", "known_error": "Seven anion vacancies' levels were 0.5 eV from measured ones on average."}, "notes": ["Charges from +2 to 0 were calculated, in a supercell of 50 atoms whose images lie 10.5 Å apart. There, at one mean-value k-point, away from Γ, VASP relaxed six defect structures with PBEsol, and then, with r²SCAN+rVV10, the best at each charge that the defect held. A relaxation stops, often at its first step in the second functional, once it is predicted to gain under 4 meV more in the first or 8 meV in the second, and that gain is counted. One that runs out of steps may have up to 50 meV left. The size correction (after Kumagai and Oba) uses a static permittivity of 10.3.", "The remaining notes are on the crystal's structure and ground state.", "The gap in r²SCAN+rVV10 is typically 20 to 30% too narrow, by our tests."], "caution": "Some of these results are doubtful; see the notes after them.", "values": {"host_band_gap_eV": 3.29, "stable_charges": [2, 1, 0], "further_charges_may_be_stable": true, "transition_levels": [{"charges": "+2/+1", "above_valence_band_eV": 1.6, "below_conduction_band_eV": 1.69}, {"charges": "+1/0", "above_valence_band_eV": 2.76, "below_conduction_band_eV": 0.53}]}, "structure": {"cell": {"a": 14.216, "b": 4.285, "c": 10.502, "beta": 119.5}, "sites": [["Sr", "2a", 0, 0, 0], ["Sr", "4i", 0.2019, 0, 0.8045], ["Sr", "4i", 0.3969, 0, 0.6034], ["Se", "2c", 0, 0, 0.5], ["S", "4i", 0.2007, 0, 0.2981], ["S", "4i", 0.4008, 0, 0.0996]], "relaxed_in": "r²SCAN+rVV10", "starting_structure": "a calculated one from the Alexandria database"}, "ground_state": {"method": "r²SCAN+rVV10", "program": "our DFT code", "energy_above_hull_meV_per_atom": 5, "magnetic_order": "none"}, "notes_on_the_results": {"notes": ["VASP then ran HSE06 on three of the defect's structures and on the perfect cell, with the atoms held. Those are the states that were stable in r²SCAN or might become so, and the hybrid hasn't tested any other charge. The valence-band top is the perfect cell's highest level, moved by r²SCAN's step from its k-point to the true top, and the gap of 3.3 eV is HSE06's by our DFT code.", "As the Fermi level rises through the gap, the defect's charge goes from +2 to +1, then 0. (+2/+1) lies 1.60 eV above the valence-band top and 1.69 eV below the conduction-band bottom. (+1/0) lies 2.76 eV above the valence-band top and 0.53 eV below the conduction-band bottom. No negative state was found to be stable in the gap.", "Counting from the valence-band top, the study from r²SCAN+rVV10's energies, in the same gap, has (+2/+1) at 1.48 eV; (+1/0) at 2.79 eV.", "At a charge of +2, its 6 nearest Sr (at first 3.08 Å away) move about 0.2 Å outwards. At a charge of +1, with one unpaired electron and 66% of the atoms' spin on six Sr, its 6 nearest Sr (at first 3.08 Å away) move about 0.05 Å outwards. At a charge of 0, its 6 nearest Sr (at first 3.08 Å away) move about 0.05 Å inwards.", "No run was made at a negative charge, since the search stops where PBEsol shows no level of the defect's own for more electrons, so such a state isn't ruled out.", "HSE06 often makes so wide a gap too narrow, by a few tenths of an eV or, in the widest, by over 2 eV, so levels may lie further from one edge or both than is given, and one just inside the true gap may be missed."]}, "run_times": {"this_property": ["Our DFT code, r²SCAN single point, 2 runs (10 atoms): 6 s (36 k-points) and 16 s (144 k-points) on 4 vCPUs (AMD EPYC).", "Our DFT code, r²SCAN single point with band energies (10 atoms, 36 k-points, bands at 86 k-points): 8 s on 16 vCPUs (AMD EPYC).", "Our DFT code, r²SCAN single point with band energies (10 atoms, 36 k-points, bands at 33 k-points): 13 s on 4 vCPUs (AMD EPYC).", "Our DFT code, HSE06 single point with band energies (10 atoms, 36 k-points, bands at 1 k-point): 43 s on 16 vCPUs (Intel Xeon).", "Our DFT code, r²SCAN single point with band energies (10 atoms, 81 k-points, bands at 4 k-points): 12 s on 4 vCPUs (Intel Xeon).", "Our DFT code, r²SCAN DFPT Γ-point phonons, permittivity and Born charges with their ground state (10 atoms, 36 k-points, further k-points of its own for the field's response): 22 s on 16 vCPUs (Intel Xeon).", "pydefect, finite-size charge corrections, 8 runs: 2 to 3 s each on 4 vCPUs (AMD EPYC), summing to 19 s.", "Its runs, timed or not, include those on the perfect crystal, and the semilocal search for the defect's structures."]}}